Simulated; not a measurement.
{"formula": "Co3Ge2", "space_group": "P-6m2", "property": "Bader charges", "method": {"name": "r²SCAN, with Bader's analysis of the density", "program": "our DFT code", "known_error": "In our tests on over 100 crystals, our DFT code's and VASP's mean charges of an element differed by 0.01 e in the median, and by about 0.3 e at most, in perchlorates, where our DFT code's match a calculation with all the electrons."}, "notes": ["Sites are numbered by element in the order of the structure's list, and are given only where an element's atoms differ by 0.05 e or more.", "A Bader charge is not an oxidation state: in a salt it's usually smaller, and in an alloy it also counts how the atoms share the space.", "Our own script averages the atoms' charges, and gives any maximum of the density on a bond between two like atoms of a non-metal or metalloid to those atoms.", "Electrons between the atoms, as in an electride, count as an atom's unless the density has a maximum there.", "The remaining notes are on the crystal's structure and ground state.", "r²SCAN puts the magnetic metals Cr, Fe and Co too low in energy beside many of their compounds, so one that has been made can seem unstable, most of all where that element is among its competing phases.", "A non-collinear magnetic order, of which none was calculated, may be lower.", "r²SCAN can give a metal moments that are too large, or that the real one lacks, and can choose the wrong order."], "caution": "The crystal's structure or ground state is in some doubt; see the notes after the results.", "structure": {"cell": {"a": 3.919, "c": 4.819}, "sites": [["Co", "1a", 0, 0, 0], ["Co", "2h", "1/3", "2/3", 0.2594], ["Ge", "1b", 0, 0, 0.5], ["Ge", "1e", "2/3", "1/3", 0]], "relaxed_in": "r²SCAN", "starting_structure": "a calculated one from the Alexandria database"}, "values": {"mean_charges_e": {"Co": -0.05, "Ge": 0.07}, "charges_of_unlike_sites_e": {"Co1": -0.29, "Co2": 0.08}, "mean_basin_volumes_Å3": {"Co": 11.4, "Ge": 15.0}}, "ground_state": {"method": "r²SCAN", "program": "our DFT code", "energy_above_hull_meV_per_atom": 104, "magnetic_order": "antiferromagnetic"}, "notes_on_the_results": {"notes": ["The remaining notes are on the crystal's structure and ground state.", "Another structure of this formula, one from OQMD in space group R-3m, lies 45 meV per atom below the crystal.", "In its magnetic order, a distortion strains the crystal by up to 0.4%, which is averaged out in the structure that is given."]}, "run_times": {"this_property": ["Our DFT code, r²SCAN single point with Bader charges (10 atoms, 980 k-points, spin-polarised): 74 s on 16 vCPUs (AMD EPYC)."]}}